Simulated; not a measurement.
{"material": "Al₀.₁₈₇₅Ga₀.₈₁₂₅N/In₀.₁₂₅Al₀.₈₇₅N on Al₀.₁₈₇₅Ga₀.₈₁₂₅N(0001)", "family": "junctions of wurtzite nitrides and oxides", "design": {"substrate": "Al0.1875Ga0.8125N", "face": "0001", "first": "Al0.1875Ga0.8125N", "second": "In0.125Al0.875N"}, "junction": "Al₀.₁₈₇₅Ga₀.₈₁₂₅N/In₀.₁₂₅Al₀.₈₇₅N on Al₀.₁₈₇₅Ga₀.₈₁₂₅N(0001)", "substrate": "Al0.1875Ga0.8125N", "face": "0001", "method": "VASP. Each layer is strained to the substrate's lattice and relaxed in r²SCAN+rVV10. Its band edges are HSE06's, plus the shift that spin–orbit coupling gives the valence edge in r²SCAN. A superlattice of the two, relaxed in r²SCAN, lines them up. An alloy's conduction edge is the centre of its lowest unfolded valley.", "check_against_measurements": {"summary": "Against ten measured wurtzite junctions, all with GaN or ZnO as one side, changes in the barrier for holes were worse than predicting none. That comes from ScAlN on GaN, which missed a second-hand value (Jin et al., 2020, as quoted by Lonergan et al., 2026) by 0.79 eV. Our DFT code gives the same barrier within 0.01, and the cause is unchecked. Scandium was left out of these rules after that was seen. The other nine missed by 0.07 on average, where their measured barriers average only 0.11 and none is over 0.25, so they miss the bar too. Of four barriers for electrons, two came out at about half the measured value, and one at over twice it. Larger barriers are unchecked, and the gaps weren't scored.", "properties": {"barrier for electrons": {"bar": "missed, with only four measured junctions against the six needed, which were 0.18 eV off on barriers that average 0.33", "least_change_taken_as_resolved": "0.35 eV"}, "barrier for holes": {"bar": "missed, with an error in a change of 0.25 eV, or 0.09 without one junction with scandium, where predicting no change has 0.17 and the bar is half of that", "least_change_taken_as_resolved": "0.35 eV"}}, "failed": {"barrier for holes, counting one junction with scandium, which was then left out of the family": "an error in a change of 0.25 eV, against a bar of 0.09 and 0.17 for predicting no change"}}, "limits": "The atoms are at rest and the interfaces abrupt. Each layer is taken as coherent and uniform, whether or not it could be grown so. This method's gaps are mostly too small, by up to about 0.3 eV in cubic III–V compounds, 0.5 in cubic II–VI ones and 0.9 in ZnO, so it can close a narrow gap that is really open. On this polar face the layers' polarisation gives them fields. The barriers are the steps at the interfaces, without those. An alloy's small cell can split its top valence bands without any strain, which lifts its valence edge. The small cell also mixes the valleys, so the conduction edge can lie 0.3 eV above the cell's lowest level, and is then uncertain by about 0.1. The line-up is the mean over two cuts of the alloy's cell, of which the first is shown.", "definition": "A barrier is the step in energy that a carrier meets in passing from the first layer into the second, as the mean of the superlattice's two interfaces. For electrons it is the second layer's conduction edge less the first's, and for holes the first layer's valence edge less the second's.", "barriers_eV": {"HSE06": {"electrons": 0.436, "holes": 0.336}, "HSE06 with spin–orbit coupling": {"electrons": 0.436, "holes": 0.339}}, "alignment_as_calculated": "of type I, with both carriers in the first layer, though its smaller barrier is near enough to zero for the method's error to change the type", "fields_along_0001_in_the_superlattices_layers_MV_per_cm": [-2.4, 3.1], "first_layer": {"material": "Al0.1875Ga0.8125N", "cell": "one special quasirandom structure of 32 atoms", "unstrained_a_by_Vegards_law_A": 3.167, "mean_strain_in_plane_percent": 0.0, "strain_along_growth_axis_percent": 0.09, "mean_tensile_stress_in_plane_GPa": 0.2, "mean_bond_lengths_A": {"Al–N": 1.896, "Ga–N": 1.946}, "band_gap_eV": {"HSE06": 3.605, "HSE06 with spin–orbit coupling": 3.603}, "HSE06_valleys_above_conduction_edge_eV": {"Γ": [0.0], "U": [1.91, 1.93, 1.91], "K": [2.68], "M": [2.8, 2.84, 2.8]}, "r2SCAN_splitting_of_top_two_valence_bands_by_strain_and_the_cells_low_symmetry_eV": 0.009, "structure_before_relaxing": {"cell_A": [[6.334, 0.0, 0.0], [-3.167, 5.485, 0.0], [0.0, 0.0, 10.284]], "symbols": ["Al", "N", "Ga", "N", "Ga", "N", "Ga", "N", "Ga", "N", "Ga", "N", "Ga", "N", "Ga", "N", "Al", "N", "Ga", "N", "Ga", "N", "Ga", "N", "Ga", "N", "Al", "N", "Ga", "N", "Ga", "N"], "positions_A": [[-0.0, 1.828, 1.286], [-0.0, 1.828, 3.214], [1.584, 0.914, 3.856], [1.584, 0.914, 0.643], [-0.0, 1.828, 6.428], [-0.0, 1.828, 8.356], [1.584, 0.914, 8.998], [1.584, 0.914, 5.785], [-1.584, 4.571, 1.286], [-1.584, 4.571, 3.214], [-0.0, 3.657, 3.856], [-0.0, 3.657, 0.643], [-1.584, 4.571, 6.428], [-1.584, 4.571, 8.356], [-0.0, 3.657, 8.998], [-0.0, 3.657, 5.785], [3.167, 1.828, 1.286], [3.167, 1.828, 3.214], [4.75, 0.914, 3.856], [4.75, 0.914, 0.643], [3.167, 1.828, 6.428], [3.167, 1.828, 8.356], [4.75, 0.914, 8.998], [4.75, 0.914, 5.785], [1.584, 4.571, 1.286], [1.584, 4.571, 3.214], [3.167, 3.657, 3.856], [3.167, 3.657, 0.643], [1.584, 4.571, 6.428], [1.584, 4.571, 8.356], [3.167, 3.657, 8.998], [3.167, 3.657, 5.785]]}, "structure_after_relaxing": {"cell_A": [[6.334, 0.0, 0.0], [-3.167, 5.485, 0.0], [0.0, 0.0, 10.293]], "symbols": ["Al", "N", "Ga", "N", "Ga", "N", "Ga", "N", "Ga", "N", "Ga", "N", "Ga", "N", "Ga", "N", "Al", "N", "Ga", "N", "Ga", "N", "Ga", "N", "Ga", "N", "Al", "N", "Ga", "N", "Ga", "N"], "positions_A": [[-0.0, 1.827, 1.277], [-0.0, 1.829, 3.165], [1.584, 0.92, 3.834], [1.586, 0.953, 0.693], [0.0, 1.826, 6.429], [-0.0, 1.826, 8.377], [1.585, 0.917, 9.023], [1.583, 0.916, 5.784], [-1.586, 4.57, 1.29], [-1.618, 4.551, 3.241], [0.0, 3.651, 3.845], [0.0, 3.619, 0.671], [-1.59, 4.569, 6.417], [-1.586, 4.574, 8.373], [-0.0, 3.657, 9.01], [0.0, 3.654, 5.794], [3.167, 1.83, 1.288], [3.167, 1.87, 3.186], [4.75, 0.92, 3.834], [4.748, 0.953, 0.693], [3.167, 1.834, 6.419], [3.167, 1.828, 8.368], [4.749, 0.917, 9.023], [4.751, 0.916, 5.784], [1.586, 4.57, 1.29], [1.618, 4.551, 3.241], [3.167, 3.65, 3.84], [3.167, 3.616, 0.666], [1.59, 4.569, 6.417], [1.586, 4.574, 8.373], [3.167, 3.655, 9.013], [3.167, 3.654, 5.736]]}}, "second_layer": {"material": "In0.125Al0.875N", "cell": "one special quasirandom structure of 32 atoms", "unstrained_a_by_Vegards_law_A": 3.157, "mean_strain_in_plane_percent": 0.32, "strain_along_growth_axis_percent": -0.06, "mean_tensile_stress_in_plane_GPa": 1.5, "mean_bond_lengths_A": {"Al–N": 1.905, "In–N": 2.095}, "band_gap_eV": {"HSE06": 4.377, "HSE06 with spin–orbit coupling": 4.377}, "HSE06_valleys_above_conduction_edge_eV": {"Γ": [0.0], "U": [1.43, 1.45, 1.43], "K": [1.75], "M": [2.25, 2.25, 2.25]}, "r2SCAN_splitting_of_top_two_valence_bands_by_strain_and_the_cells_low_symmetry_eV": 0.111, "structure_before_relaxing": {"cell_A": [[6.334, 0.0, 0.0], [-3.167, 5.485, 0.0], [0.0, 0.0, 10.107]], "symbols": ["In", "N", "Al", "N", "Al", "N", "Al", "N", "Al", "N", "In", "N", "Al", "N", "Al", "N", "Al", "N", "Al", "N", "Al", "N", "Al", "N", "Al", "N", "Al", "N", "Al", "N", "Al", "N"], "positions_A": [[-0.0, 1.828, 1.263], [-0.0, 1.828, 3.158], [1.584, 0.914, 3.79], [1.584, 0.914, 0.632], [-0.0, 1.828, 6.317], [-0.0, 1.828, 8.212], [1.584, 0.914, 8.843], [1.584, 0.914, 5.685], [-1.584, 4.571, 1.263], [-1.584, 4.571, 3.158], [-0.0, 3.657, 3.79], [-0.0, 3.657, 0.632], [-1.584, 4.571, 6.317], [-1.584, 4.571, 8.212], [-0.0, 3.657, 8.843], [-0.0, 3.657, 5.685], [3.167, 1.828, 1.263], [3.167, 1.828, 3.158], [4.75, 0.914, 3.79], [4.75, 0.914, 0.632], [3.167, 1.828, 6.317], [3.167, 1.828, 8.212], [4.75, 0.914, 8.843], [4.75, 0.914, 5.685], [1.584, 4.571, 1.263], [1.584, 4.571, 3.158], [3.167, 3.657, 3.79], [3.167, 3.657, 0.632], [1.584, 4.571, 6.317], [1.584, 4.571, 8.212], [3.167, 3.657, 8.843], [3.167, 3.657, 5.685]]}, "structure_after_relaxing": {"cell_A": [[6.334, 0.0, 0.0], [-3.167, 5.485, 0.0], [0.0, 0.0, 10.12]], "symbols": ["In", "N", "Al", "N", "Al", "N", "Al", "N", "Al", "N", "In", "N", "Al", "N", "Al", "N", "Al", "N", "Al", "N", "Al", "N", "Al", "N", "Al", "N", "Al", "N", "Al", "N", "Al", "N"], "positions_A": [[-0.0, 1.815, 1.226], [-0.0, 1.692, 3.34], [1.592, 0.899, 3.824], [1.721, 0.853, 0.554], [-0.0, 1.797, 6.357], [-0.0, 1.811, 8.272], [1.608, 0.907, 8.802], [1.594, 0.894, 5.742], [-1.59, 4.59, 1.189], [-1.708, 4.657, 3.09], [0.0, 3.705, 3.835], [0.0, 3.803, 0.574], [-1.607, 4.568, 6.366], [-1.609, 4.569, 8.25], [0.0, 3.675, 8.788], [0.0, 3.654, 5.958], [3.167, 1.817, 1.235], [3.167, 1.826, 3.186], [4.742, 0.899, 3.824], [4.613, 0.853, 0.554], [3.167, 1.831, 6.303], [3.167, 1.841, 8.198], [4.726, 0.907, 8.802], [4.74, 0.894, 5.742], [1.59, 4.59, 1.189], [1.708, 4.657, 3.09], [3.167, 3.676, 3.751], [3.167, 3.644, 0.629], [1.607, 4.568, 6.366], [1.609, 4.569, 8.25], [3.167, 3.646, 8.84], [3.167, 3.659, 5.686]]}}, "superlattice_before_relaxing": {"cell_A": [[6.334, 0.0, 0.0], [-3.167, 5.485, 0.0], [0.0, 0.0, 30.62]], "symbols": ["Al", "N", "Ga", "N", "Ga", "N", "Ga", "N", "Ga", "N", "Ga", "N", "Ga", "N", "Ga", "N", "Al", "N", "Ga", "N", "Ga", "N", "Ga", "N", "Ga", "N", "Al", "N", "Ga", "N", "Ga", "N", "Al", "N", "Ga", "N", "Ga", "N", "Ga", "N", "Al", "N", "Ga", "N", "Ga", "N", "Al", "N", "In", "N", "Al", "N", "Al", "N", "Al", "N", "Al", "N", "In", "N", "Al", "N", "Al", "N", "Al", "N", "Al", "N", "Al", "N", "Al", "N", "Al", "N", "Al", "N", "Al", "N", "Al", "N", "In", "N", "Al", "N", "Al", "N", "In", "N", "Al", "N", "Al", "N", "Al", "N", "Al", "N"], "positions_A": [[-0.0, 1.827, 1.277], [-0.0, 1.829, 3.165], [1.584, 0.92, 3.834], [1.586, 0.953, 0.693], [0.0, 1.826, 6.429], [-0.0, 1.826, 8.377], [1.585, 0.917, 9.023], [1.583, 0.916, 5.784], [-1.586, 4.57, 1.29], [-1.618, 4.551, 3.241], [-0.0, 3.651, 3.845], [0.0, 3.619, 0.671], [-1.59, 4.569, 6.417], [-1.586, 4.574, 8.373], [-0.0, 3.657, 9.01], [-0.0, 3.654, 5.794], [3.167, 1.83, 1.288], [3.167, 1.87, 3.186], [4.75, 0.92, 3.834], [4.748, 0.953, 0.693], [3.167, 1.834, 6.419], [3.167, 1.828, 8.368], [4.749, 0.917, 9.023], [4.751, 0.916, 5.784], [1.586, 4.57, 1.29], [1.618, 4.551, 3.241], [3.167, 3.65, 3.84], [3.167, 3.616, 0.666], [1.59, 4.569, 6.417], [1.586, 4.574, 8.373], [3.167, 3.655, 9.013], [3.167, 3.654, 5.736], [-0.0, 1.827, 11.57], [-0.0, 1.829, 13.458], [1.584, 0.92, 14.127], [1.586, 0.953, 10.986], [-1.586, 4.57, 11.583], [-1.618, 4.551, 13.534], [-0.0, 3.651, 14.138], [0.0, 3.619, 10.964], [3.167, 1.83, 11.581], [3.167, 1.87, 13.479], [4.75, 0.92, 14.127], [4.748, 0.953, 10.986], [1.586, 4.57, 11.583], [1.618, 4.551, 13.534], [3.167, 3.65, 14.133], [3.167, 3.616, 10.959], [-0.0, 1.815, 16.665], [-0.0, 1.692, 18.779], [1.592, 0.899, 19.263], [1.721, 0.853, 15.993], [0.0, 1.797, 21.796], [-0.0, 1.811, 23.712], [1.608, 0.907, 24.241], [1.594, 0.894, 21.181], [-1.59, 4.59, 16.628], [-1.708, 4.657, 18.529], [-0.0, 3.705, 19.274], [-0.0, 3.803, 16.013], [-1.607, 4.568, 21.806], [-1.609, 4.569, 23.689], [-0.0, 3.675, 24.227], [-0.0, 3.654, 21.398], [3.167, 1.817, 16.674], [3.167, 1.826, 18.625], [4.742, 0.899, 19.263], [4.613, 0.853, 15.993], [3.167, 1.831, 21.742], [3.167, 1.841, 23.637], [4.726, 0.907, 24.241], [4.74, 0.894, 21.181], [1.59, 4.59, 16.628], [1.708, 4.657, 18.529], [3.167, 3.676, 19.19], [3.167, 3.644, 16.069], [1.607, 4.568, 21.806], [1.609, 4.569, 23.689], [3.167, 3.646, 24.28], [3.167, 3.659, 21.126], [-0.0, 1.815, 26.785], [-0.0, 1.692, 28.9], [1.592, 0.899, 29.383], [1.721, 0.853, 26.113], [-1.59, 4.59, 26.749], [-1.708, 4.657, 28.649], [-0.0, 3.705, 29.395], [-0.0, 3.803, 26.133], [3.167, 1.817, 26.795], [3.167, 1.826, 28.746], [4.742, 0.899, 29.383], [4.613, 0.853, 26.113], [1.59, 4.59, 26.749], [1.708, 4.657, 28.649], [3.167, 3.676, 29.31], [3.167, 3.644, 26.189]]}, "superlattice_after_relaxing": {"cell_A": [[6.334, 0.0, 0.0], [-3.167, 5.485, 0.0], [0.0, 0.0, 30.62]], "symbols": ["Al", "N", "Ga", "N", "Ga", "N", "Ga", "N", "Ga", "N", "Ga", "N", "Ga", "N", "Ga", "N", "Al", "N", "Ga", "N", "Ga", "N", "Ga", "N", "Ga", "N", "Al", "N", "Ga", "N", "Ga", "N", "Al", "N", "Ga", "N", "Ga", "N", "Ga", "N", "Al", "N", "Ga", "N", "Ga", "N", "Al", "N", "In", "N", "Al", "N", "Al", "N", "Al", "N", "Al", "N", "In", "N", "Al", "N", "Al", "N", "Al", "N", "Al", "N", "Al", "N", "Al", "N", "Al", "N", "Al", "N", "Al", "N", "Al", "N", "In", "N", "Al", "N", "Al", "N", "In", "N", "Al", "N", "Al", "N", "Al", "N", "Al", "N"], "positions_A": [[0.0, 1.79, 1.278], [-0.0, 1.797, 3.172], [1.588, 0.913, 3.836], [1.598, 0.933, 0.659], [-0.0, 1.821, 6.422], [-0.0, 1.823, 8.376], [1.582, 0.913, 9.019], [1.586, 0.911, 5.788], [-1.612, 4.568, 1.323], [-1.632, 4.544, 3.267], [0.0, 3.633, 3.82], [0.0, 3.616, 0.861], [-1.586, 4.562, 6.41], [-1.583, 4.572, 8.371], [-0.0, 3.653, 9.007], [-0.0, 3.645, 5.783], [3.167, 1.827, 1.261], [3.167, 1.867, 3.173], [4.746, 0.913, 3.836], [4.736, 0.933, 0.659], [3.167, 1.823, 6.424], [3.167, 1.822, 8.375], [4.751, 0.913, 9.019], [4.748, 0.911, 5.788], [1.612, 4.568, 1.323], [1.632, 4.544, 3.267], [3.167, 3.637, 3.859], [3.167, 3.612, 0.588], [1.586, 4.562, 6.41], [1.583, 4.572, 8.371], [3.167, 3.654, 8.996], [3.167, 3.642, 5.752], [-0.0, 1.83, 11.574], [-0.0, 1.839, 13.479], [1.609, 0.921, 14.09], [1.582, 0.955, 10.987], [-1.59, 4.568, 11.567], [-1.626, 4.551, 13.518], [-0.0, 3.681, 14.125], [-0.0, 3.619, 10.965], [3.167, 1.837, 11.554], [3.167, 1.888, 13.442], [4.725, 0.921, 14.09], [4.752, 0.955, 10.987], [1.59, 4.568, 11.567], [1.625, 4.551, 13.518], [3.167, 3.65, 14.13], [3.167, 3.619, 10.941], [-0.0, 1.815, 16.692], [-0.0, 1.7, 18.798], [1.591, 0.907, 19.276], [1.721, 0.859, 16.024], [-0.0, 1.802, 21.799], [0.0, 1.815, 23.706], [1.608, 0.91, 24.239], [1.595, 0.898, 21.185], [-1.6, 4.595, 16.649], [-1.715, 4.664, 18.541], [-0.0, 3.716, 19.28], [-0.0, 3.81, 16.078], [-1.606, 4.571, 21.811], [-1.609, 4.572, 23.686], [0.0, 3.679, 24.228], [-0.0, 3.658, 21.396], [3.167, 1.831, 16.688], [3.167, 1.835, 18.633], [4.743, 0.907, 19.276], [4.613, 0.859, 16.024], [3.167, 1.835, 21.751], [3.167, 1.845, 23.637], [4.726, 0.91, 24.239], [4.739, 0.898, 21.185], [1.6, 4.595, 16.649], [1.714, 4.664, 18.541], [3.167, 3.681, 19.211], [3.167, 3.652, 16.051], [1.606, 4.571, 21.811], [1.609, 4.572, 23.686], [3.167, 3.65, 24.28], [3.167, 3.662, 21.133], [0.0, 1.816, 26.778], [0.0, 1.692, 28.881], [1.594, 0.904, 29.367], [1.721, 0.855, 26.103], [-1.59, 4.593, 26.742], [-1.708, 4.66, 28.636], [0.0, 3.707, 29.379], [0.0, 3.806, 26.125], [3.167, 1.818, 26.783], [3.167, 1.826, 28.719], [4.74, 0.904, 29.367], [4.614, 0.855, 26.103], [1.59, 4.593, 26.742], [1.709, 4.66, 28.636], [3.167, 3.672, 29.288], [3.167, 3.647, 26.18]]}, "run_times": ["r²SCAN+rVV10 relaxation of a strained layer in VASP, 2 runs (32 atoms): 1,081 to 1,262 s each on 16 vCPUs (AMD EPYC).", "r²SCAN and HSE06 levels of a strained layer in VASP, 2 runs (32 atoms): 1,047 to 3,677 s each on 16 vCPUs (AMD EPYC).", "r²SCAN levels of a strained layer, without and with spin–orbit coupling, in VASP, 2 runs (32 atoms): 594 to 623 s each on 16 vCPUs (AMD EPYC).", "r²SCAN relaxation of the superlattice in VASP, 2 runs (96 atoms): 1,708 to 1,976 s each on 60 vCPUs (AMD EPYC)."]}